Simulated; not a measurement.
{"formula": "VP2O6", "space_group": "C2/c", "property": "effective masses", "method": {"name": "r²SCAN+U without spin–orbit coupling or phonons, as the bare bands' conductivity masses, averaged over each edge's carriers at 300 K", "program": "The DFT code and BoltzTraP2 26.3.1"}, "notes": ["A carrier's mass is the harmonic mean over directions.", "The distance to the next band is the least at one k-point, among the states within 0.1 eV of the edge.", "The moments are held in their order, which a real crystal may have lost at 300 K. Another order, even of nearly the same energy, can halve or double a heavy mass.", "Values are capped at 50 mₑ. A heavier mass is only rough, and the interpolation's noise can make it far too light.", "These masses can depend strongly on the U, and with the same U two codes differed by a quarter in one of our tests. Real carriers in such a crystal may hop as small polarons, which are left out.", "The remaining notes are on the crystal's structure and ground state.", "In our tests on oxides, the gap in r²SCAN with a U missed measured ones by 0.5 eV on average, and was about as often too wide as too narrow.", "r²SCAN+U can choose the wrong magnetic order, or give one to a crystal that really has none."], "caution": "Some of these results are doubtful; see the notes after them.", "structure": {"cell": {"a": 9.903, "b": 8.915, "c": 4.987, "beta": 107.14}, "sites": [["V", "4e", 0, 0.1018, 0.25], ["P", "8f", 0.21, 0.4094, 0.2341], ["O", "8f", 0.1314, 0.0757, 0.6728], ["O", "8f", 0.1481, 0.2576, 0.1941], ["O", "8f", 0.1476, 0.4973, 0.4519]], "relaxed_in": "r²SCAN+U (U = 1 eV on V)", "starting_structure": "a calculated one from the Alexandria database"}, "values": {"electron_mass_mₑ": 0.54, "electron_masses_by_direction_mₑ": {"along c": 0.43, "along b": 0.6, "normal to the bc plane": 0.66}, "electron_density_of_states_mass_mₑ": 0.54, "effective_density_of_conduction_states_at_300_K_per_cm3": 9.9e+18, "distance_to_the_next_conduction_band_of_its_spin_eV": 0.44, "hole_mass_mₑ": "over 50", "hole_masses_by_direction_mₑ": {"at 3° from a": 25, "at 3° from the normal to the ab plane": "over 50", "along b": "over 50"}, "hole_density_of_states_mass_mₑ": 32, "effective_density_of_valence_states_at_300_K_per_cm3": 4.6e+21, "distance_to_the_next_valence_band_of_its_spin_eV": 0.0}, "ground_state": {"method": "r²SCAN+U", "program": "dft", "energy_above_hull_meV_per_atom": 16, "magnetic_order": "antiferromagnetic"}, "notes_on_the_results": {"notes": ["Holes: 25.1 mₑ at 3° from a, 62 at 3° from the normal to the ab plane and 540 along b, with a harmonic mean of 52. Their density-of-states mass, with all bands and valleys, is 32.1 mₑ. At the edge's own wavevector, the next band of its spin lies 0.03 eV lower. Among the states within 0.1 eV of the edge, that vertical distance falls to zero.", "The magnetic cell is twice as large as the crystal's primitive cell. That folds the bands, so the next band can be the same one, brought from another wavevector.", "The remaining notes are on the crystal's structure and ground state.", "Learned potentials relaxed some other structures of this formula and put them higher, and DFT didn't calculate them, so one may still be lower."], "on_the_method": {"known_error": "We have no test on magnets or on bands as narrow as its holes', whose masses depend strongly on the functional and the U, and whose real carriers often hop as small polarons."}}, "run_times": {"this_property": ["r²SCAN+U single point with band energies, 5 runs (36 atoms, 96 k-points, spin-polarised): from 53 s (bands at 48 k-points) to 2.6 min (bands at 320 k-points) on 16 vCPUs (AMD EPYC), summing to 8.1 min.", "BoltzTraP2, band interpolation and Boltzmann transport (36 atoms, 14 bands, 310 irreducible k-points): 8 s on 4 vCPUs (AMD EPYC).", "Together these used 2.2 vCPU-hours."]}}